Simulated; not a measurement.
{"material": "HfO2 with Ce on 12.5% of the cation sites, with the dopants clustered on neighbouring sites, stress-free", "wanted": "its permittivity, stiffness and piezoelectric constants", "series": ["HfO2 with 4 Ce on cation sites, in a cell of 32 formula units, stress-free: the dopants' arrangement changes", "HfO2 with 4 X on cation sites, in a cell of 32 formula units, with the dopants clustered on neighbouring sites, stress-free: the element X changes"], "method": "Plane-wave PAW DFT in our DFT code, at 0 K, in a neutral periodic cell of 32 formula units, Hf28Ce4O64, with a smooth cutoff centred at 570 eV (510 in HSE06). Structures were searched with the learned potential PET-MAD, and relaxed on the forces of r²SCAN+rVV10. The search for the tetragonal phase leans against forms in which Hf and Zr lose their eighth bond, so such a form can lie lower. The cell's edges are relaxed and its angles held, but for the monoclinic one. Values in r²SCAN, PBEsol, LDA and HSE06 are each relaxed again in that functional, on its own lattice. Gaps are between the last filled and the first empty level on four k-points that include Γ, after a search for lower electronic states. Optical permittivities and Born charges are by perturbation theory, on k-points that our DFT code refines. The ions' harmonic response, the stiffness and the Berry phases are by finite differences on the k-point (¼, ¼, ¼), and in HSE06 on those four points.", "definitions": "Permittivities are relative and at fixed strain, stiffnesses are at fixed field, and piezoelectric constants are the proper ones. All are those of one domain, with no part from moving walls, hopping defects or a change of phase. Axes 1, 2 and 3 are x, y and z, which lie along or near each cell's a, b and c. In the polar phase a is the long axis, and c points along the polarisation as counted from the fluorite structure. The tetragonal phase has a cell like the fluorite's, and its fourfold axis is that of its largest shift, which is usually a. d33f is along c, with the plane across it clamped. A mean is a third of the trace. The effective polar frequency is that at which one vibration with all the Born charges' strength would give the ions' part of the permittivity. The shifts are means along axis 3, for a field or a strain along it, and linearity is tested only there. Coordinations are Hoppe's effective ones.", "known_errors": ["Mean errors of r²SCAN+rVV10 against measurements at room temperature, with marks that were set beforehand: monoclinic and polar fluorites' static permittivity, 17% on 4 values (mark 25%); bulk yttria-stabilised zirconia's static permittivity, 21% on 4 values (mark 20%) and 44% on 1 change with doping, which misses; doped tetragonal and cubic films' static permittivity, 41% on 6 values (mark 25%), which misses; yttria-stabilised zirconia's optical permittivity, 9% on 1 value (mark 10%).", "For HfO2 and its alloys alone, the sizes were off by these amounts: static permittivity −31 to +145% (8 values).", "For ZrO2 and its alloys alone, the sizes were off by these amounts: static permittivity −11 to +27% (6 values); optical permittivity +9% (1 value).", "Laboratories differ by up to about half on these permittivities. Stiffnesses, piezoelectric constants, strained films and uncompensated vacancies weren't checked against measurements.", "Against denser k-meshes, in one or two doped cells, the semilocal permittivities, stiffnesses and e33 moved by 0.2% at most, and the shears' e by under 2%, but the one k-point splits tetragonal HfO2's two equal principal values by up to 6%.", "In 16 polar cells VASP, along our DFT code's patterns of shifts, differed on average by 2.9% in the ions' part of ε33, 3.7% in e33 and 0.6% in C33.", "In 3 doped hafnias, the standard deviation between two or three quasi-random arrangements was 0 to 2% in the monoclinic phase's mean static permittivity, 1 to 5% in the polar one's, 18 to 39% in the tetragonal one's and 7 to 43% in e33.", "In 5 doped zirconias, the standard deviation between two or three quasi-random arrangements was 0 to 1% in the monoclinic phase's mean static permittivity, 1 to 10% in the polar one's, 2 to 7% in the tetragonal one's and 3 to 32% in e33."], "doubts": ["Some of these results are doubtful; see the notes after them."], "phases": {"polar orthorhombic (Pca2₁)": {"mean_static_permittivity": {"r²SCAN+rVV10": 23.6, "r²SCAN": 24.4, "PBEsol": 25.2, "LDA": 23.9, "HSE06": 23.4}, "static_permittivity_11_22_33": {"r²SCAN+rVV10": [20.8, 25.2, 24.9], "r²SCAN": [21.3, 26.2, 25.6], "PBEsol": [22.2, 27.2, 26.1], "LDA": [21.1, 25.9, 24.8], "HSE06": [20.3, 24.9, 25.1]}, "mean_optical_permittivity": {"r²SCAN+rVV10": 5.02, "r²SCAN": 5.0, "PBEsol": 5.49, "LDA": 5.51, "HSE06": 4.57}, "e33_C_per_m2": {"r²SCAN+rVV10": -1.57, "r²SCAN": -1.42, "PBEsol": -1.46, "LDA": -1.6, "HSE06": -1.42}, "e31_C_per_m2": {"r²SCAN+rVV10": -1.49, "r²SCAN": -1.8, "PBEsol": -1.39, "LDA": -1.07, "HSE06": -1.86}, "e32_C_per_m2": {"r²SCAN+rVV10": -1.44, "r²SCAN": -1.45, "PBEsol": -1.36, "LDA": -1.29, "HSE06": -1.44}, "e15_C_per_m2": {"r²SCAN+rVV10": -0.17, "r²SCAN": -0.24, "PBEsol": -0.15, "LDA": -0.07, "HSE06": -0.27}, "e24_C_per_m2": {"r²SCAN+rVV10": 0.62, "r²SCAN": 0.6, "PBEsol": 0.66, "LDA": 0.71, "HSE06": 0.52}, "d33_pm_per_V": {"r²SCAN+rVV10": -2.6, "r²SCAN": -2.0, "PBEsol": -2.5, "LDA": -3.1, "HSE06": -1.9}, "d31_pm_per_V": {"r²SCAN+rVV10": -2.4, "r²SCAN": -3.9, "PBEsol": -2.3, "LDA": -0.9, "HSE06": -4.2}, "d32_pm_per_V": {"r²SCAN+rVV10": -1.8, "r²SCAN": -1.6, "PBEsol": -1.8, "LDA": -1.7, "HSE06": -1.4}, "d15_pm_per_V": {"r²SCAN+rVV10": -1.9, "r²SCAN": -2.9, "PBEsol": -1.8, "LDA": -0.7, "HSE06": -3.4}, "d24_pm_per_V": {"r²SCAN+rVV10": 6.8, "r²SCAN": 6.7, "PBEsol": 7.8, "LDA": 7.9, "HSE06": 5.6}, "d33f_pm_per_V": {"r²SCAN+rVV10": -4.02, "r²SCAN": -3.62, "PBEsol": -3.89, "LDA": -4.09, "HSE06": -3.53}, "C11_C22_C33_GPa": {"r²SCAN+rVV10": [374, 400, 390], "r²SCAN": [348, 398, 392], "PBEsol": [358, 385, 377], "LDA": [395, 405, 392], "HSE06": [343, 409, 403]}, "C23_C13_C12_GPa": {"r²SCAN+rVV10": [138, 121, 152], "r²SCAN": [136, 111, 140], "PBEsol": [135, 121, 147], "LDA": [146, 139, 166], "HSE06": [137, 106, 138]}, "C44_C55_C66_GPa": {"r²SCAN+rVV10": [92, 88, 124], "r²SCAN": [90, 81, 119], "PBEsol": [85, 81, 117], "LDA": [89, 90, 126], "HSE06": [92, 79, 119]}, "Hill_bulk_and_shear_moduli_GPa": {"r²SCAN+rVV10": [220, 109], "r²SCAN": [212, 106], "PBEsol": [214, 103], "LDA": [233, 109], "HSE06": [212, 107]}, "gap_eV": {"r²SCAN+rVV10": 2.34, "r²SCAN": 2.29, "PBEsol": 2.04, "LDA": 2.1, "HSE06": 4.0}, "lattice_constants_A": {"r²SCAN+rVV10": [5.269, 5.075, 5.105], "r²SCAN": [5.286, 5.087, 5.12], "PBEsol": [5.263, 5.073, 5.102], "LDA": [5.215, 5.034, 5.06], "HSE06": [5.283, 5.086, 5.117]}, "what_explains_them_in_r²SCAN+rVV10": {"volume_per_cation_site_A3": 34.13, "density_g_per_cm3": 10.008, "by_element": {"Ce": {"coordination": 6.8, "bond_A": 2.265, "bader_charge_e": 2.42, "mean_born_charge_e": 5.49, "shift_against_O_pm_per_MV_per_cm": 1.13, "shift_against_O_pm_per_percent_of_strain": -1.83}, "Hf": {"coordination": 6.8, "bond_A": 2.136, "bader_charge_e": 2.73, "mean_born_charge_e": 5.27, "shift_against_O_pm_per_MV_per_cm": 0.77, "shift_against_O_pm_per_percent_of_strain": -1.03}, "O": {"coordination": 3.4, "bond_A": 2.147, "bader_charge_e": -1.35, "mean_born_charge_e": -2.65}}, "largest_shear_stress_that_the_held_shape_leaves_GPa": 0.2, "anions'_mean_polar_shift_A": 0.267, "effective_polar_frequency_per_cm": 293, "ions'_part_of_the_permittivity_33": {"linear": 19.9, "between fields of ±1 MV/cm": 19.9}, "with_the_ions_clamped": {"e33_C_per_m2": 0.62, "C33_GPa": 438}, "ions'_part_of_e33_C_per_m2": {"linear": -2.19, "between strains of ±0.5%": -2.19}}}, "tetragonal (P4₂/nmc)": {"mean_static_permittivity": {"r²SCAN+rVV10": 66.3, "r²SCAN": 29.8, "PBEsol": 83.9, "LDA": 49.4, "HSE06": 27.9}, "static_permittivity's_principal_values": {"r²SCAN+rVV10": [19.9, 77.9, 101.2], "r²SCAN": [21.0, 31.7, 36.7], "PBEsol": [21.4, 81.2, 149.1], "LDA": [21.1, 62.4, 64.6], "HSE06": [20.3, 30.0, 33.3]}, "mean_optical_permittivity": {"r²SCAN+rVV10": 5.03, "r²SCAN": 4.98, "PBEsol": 5.51, "LDA": 5.55, "HSE06": 4.55}, "gap_eV": {"r²SCAN+rVV10": 2.43, "r²SCAN": 2.35, "PBEsol": 2.14, "LDA": 2.24, "HSE06": 4.05}, "lattice_constants_A": {"r²SCAN+rVV10": [5.236, 5.103, 5.103], "r²SCAN": [5.259, 5.142, 5.111], "PBEsol": [5.224, 5.099, 5.099], "LDA": [5.16, 5.056, 5.056], "HSE06": [5.248, 5.139, 5.109]}, "share_of_Hf_and_Zr_with_eight_bonds_of_those_that_vacancies_allow": {"r²SCAN+rVV10": 0.64, "r²SCAN": 0.32, "PBEsol": 0.64, "LDA": 0.79, "HSE06": 0.32}, "no_value": {"r²SCAN+rVV10": "It's unstable against some strain, so nothing that rests on its stiffness is given."}, "what_explains_them_in_r²SCAN+rVV10": {"volume_per_cation_site_A3": 34.09, "density_g_per_cm3": 10.021, "by_element": {"Ce": {"coordination": 7.6, "bond_A": 2.302, "bader_charge_e": 2.41, "mean_born_charge_e": 5.32, "shift_against_O_pm_per_MV_per_cm": 2.79}, "Hf": {"coordination": 6.5, "bond_A": 2.134, "bader_charge_e": 2.74, "mean_born_charge_e": 5.32, "shift_against_O_pm_per_MV_per_cm": 3.62}, "O": {"coordination": 3.3, "bond_A": 2.152, "bader_charge_e": -1.35, "mean_born_charge_e": -2.66}}, "largest_shear_stress_that_the_held_shape_leaves_GPa": 0.4, "anions'_mean_tetragonal_shift_along_a_b_c_A": [0.27, 0.0, 0.0], "effective_polar_frequency_per_cm": 161, "ions'_part_of_the_permittivity_33": {"linear": 85.2, "between fields of ±1 MV/cm": 83.1}}}, "monoclinic (P2₁/c)": {"mean_static_permittivity": {"r²SCAN+rVV10": 19.3, "r²SCAN": 19.9, "PBEsol": 20.3, "LDA": 19.3, "HSE06": 18.9}, "static_permittivity's_principal_values": {"r²SCAN+rVV10": [16.3, 19.8, 21.8], "r²SCAN": [16.9, 20.2, 22.7], "PBEsol": [17.1, 20.6, 23.1], "LDA": [16.2, 19.8, 22.0], "HSE06": [16.3, 19.2, 21.3]}, "mean_optical_permittivity": {"r²SCAN+rVV10": 4.84, "r²SCAN": 4.8, "PBEsol": 5.26, "LDA": 5.3, "HSE06": 4.4}, "Hill_bulk_and_shear_moduli_GPa": {"r²SCAN+rVV10": [159, 88]}, "gap_eV": {"r²SCAN+rVV10": 2.39, "r²SCAN": 2.35, "PBEsol": 2.11, "LDA": 2.17, "HSE06": 4.08}, "lattice_constants_A": {"r²SCAN+rVV10": [5.309, 5.151, 5.228], "r²SCAN": [5.363, 5.18, 5.213], "PBEsol": [5.324, 5.16, 5.215], "LDA": [5.256, 5.109, 5.185], "HSE06": [5.363, 5.186, 5.204]}, "what_explains_them_in_r²SCAN+rVV10": {"angles_deg": [90.0, 90.0, 98.9], "volume_per_cation_site_A3": 35.32, "density_g_per_cm3": 9.672, "by_element": {"Ce": {"coordination": 6.7, "bond_A": 2.25, "bader_charge_e": 2.41, "mean_born_charge_e": 5.47, "shift_against_O_pm_per_MV_per_cm": 0.66}, "Hf": {"coordination": 6.7, "bond_A": 2.132, "bader_charge_e": 2.72, "mean_born_charge_e": 5.21, "shift_against_O_pm_per_MV_per_cm": 0.54}, "O": {"coordination": 3.4, "bond_A": 2.145, "bader_charge_e": -1.34, "mean_born_charge_e": -2.62}}, "effective_polar_frequency_per_cm": 328, "ions'_part_of_the_permittivity_33": {"linear": 14.9, "between fields of ±1 MV/cm": 14.9}}}}, "changes": {"from": "HfO2 with Ce on 12.5% of the cation sites, stress-free", "the polar phase's mean static permittivity": {"r²SCAN+rVV10": 0.1, "r²SCAN": 0.1, "PBEsol": 0.2, "LDA": 0.1, "HSE06": 0.0, "methods_agree_on_the_sign": "too close to tell"}, "the polar phase's e33, in C/m²": {"r²SCAN+rVV10": 0.0, "r²SCAN": 0.0, "PBEsol": 0.01, "LDA": 0.0, "HSE06": 0.01, "methods_agree_on_the_sign": "too close to tell"}, "the polar phase's d33 with its plane clamped, in pm/V": {"r²SCAN+rVV10": 0.05, "r²SCAN": 0.04, "PBEsol": 0.04, "LDA": 0.03, "HSE06": 0.06, "methods_agree_on_the_sign": "too close to tell"}, "the tetragonal phase's mean static permittivity": {"r²SCAN+rVV10": 40.0, "r²SCAN": 2.4, "PBEsol": 55.4, "LDA": 22.6, "HSE06": 1.0, "methods_agree_on_the_sign": "yes", "note": "In at least one method the other case's tetragonal cell is far from its pure phase."}, "the monoclinic phase's mean static permittivity": {"r²SCAN+rVV10": 0.2, "r²SCAN": 0.3, "PBEsol": 0.2, "LDA": 0.1, "HSE06": 0.2, "methods_agree_on_the_sign": "too close to tell"}}, "r²SCAN+rVV10_structure_of_the_polar_phase": {"cell_A": [[10.538, 0.0, 0.0], [0.0, 10.149, 0.0], [0.0, 0.0, 10.211]], "fractional_positions": {"Ce": "0.9920 0.0017 0.9958; 0.0095 0.7496 0.7419; 0.7525 0.0061 0.7364; 0.7391 0.7507 0.9961", "Hf": "0.9881 0.9952 0.4924; 0.0169 0.7572 0.2498; 0.9850 0.4851 0.0083; 0.9840 0.4887 0.4991; 0.0199 0.2646 0.7492; 0.0192 0.2604 0.2564; 0.7658 0.9913 0.2507; 0.7344 0.7556 0.4963; 0.7644 0.4847 0.7528; 0.7665 0.4890 0.2557; 0.7311 0.2633 0.0084; 0.7301 0.2615 0.4974; 0.4829 0.9909 0.0017; 0.4831 0.9905 0.4999; 0.5111 0.7541 0.7461; 0.5165 0.7602 0.2512; 0.4815 0.4911 0.0038; 0.4820 0.4916 0.4999; 0.5134 0.2617 0.7549; 0.5147 0.2572 0.2505; 0.2676 0.9905 0.7509; 0.2675 0.9909 0.2503; 0.2357 0.7558 0.0004; 0.2368 0.7586 0.4961; 0.2689 0.4900 0.7512; 0.2676 0.4932 0.2522; 0.2364 0.2612 0.0034; 0.2358 0.2578 0.5012", "O": "0.8676 0.8648 0.8697; 0.8798 0.8635 0.6104; 0.8672 0.8554 0.3723; 0.8850 0.8576 0.1318; 0.9188 0.5859 0.8407; 0.8260 0.5962 0.5807; 0.9335 0.5890 0.3244; 0.8194 0.5761 0.0827; 0.8669 0.3524 0.8816; 0.8828 0.3578 0.6289; 0.8669 0.3559 0.3805; 0.8846 0.3509 0.1335; 0.9299 0.1024 0.8072; 0.8240 0.0981 0.5466; 0.9376 0.0890 0.3120; 0.8093 0.0951 0.0744; 0.6033 0.8892 0.8726; 0.6246 0.8830 0.6159; 0.6175 0.8943 0.3744; 0.6277 0.9015 0.1284; 0.6770 0.6563 0.8036; 0.5678 0.6550 0.5642; 0.6846 0.6590 0.3197; 0.5620 0.6541 0.0788; 0.6154 0.4020 0.8792; 0.6316 0.3918 0.6270; 0.6147 0.3933 0.3778; 0.6318 0.3947 0.1308; 0.6753 0.1741 0.8336; 0.5772 0.1482 0.5859; 0.6811 0.1613 0.3216; 0.5616 0.1625 0.0726; 0.3652 0.8539 0.8740; 0.3819 0.8563 0.6232; 0.3681 0.8569 0.3739; 0.3857 0.8550 0.1247; 0.4319 0.5889 0.8247; 0.3197 0.5926 0.5755; 0.4328 0.5919 0.3236; 0.3161 0.5887 0.0729; 0.3668 0.3547 0.8759; 0.3845 0.3548 0.6251; 0.3661 0.3559 0.3754; 0.3827 0.3554 0.1264; 0.4310 0.0920 0.8224; 0.3216 0.0933 0.5727; 0.4337 0.0910 0.3240; 0.3148 0.0900 0.0729; 0.1289 0.8911 0.8713; 0.1376 0.8977 0.6171; 0.1179 0.8932 0.3719; 0.1426 0.8856 0.1292; 0.1846 0.6494 0.8266; 0.0754 0.6548 0.5549; 0.1860 0.6605 0.3171; 0.0632 0.6600 0.0692; 0.1178 0.3932 0.8784; 0.1353 0.3959 0.6269; 0.1185 0.3945 0.3784; 0.1355 0.3991 0.1294; 0.1789 0.1551 0.8291; 0.0701 0.1625 0.5707; 0.1849 0.1575 0.3255; 0.0729 0.1741 0.0806"}}, "notes_on_the_results": {"doubts": ["In every method the tetragonal cell has distorted with the cell's own period, and only 32 to 79% of the Hf and Zr that could have eight bonds keep them. That can halve its permittivity.", "In r²SCAN+rVV10 the tetragonal cell would deform if it were wholly free, so its permittivity is only that of a held cell. The other methods weren't tested for that.", "The methods disagree widely on the tetragonal phase's mean static permittivity: from 27.9 to 83.9."]}, "run_times": ["one phase's search with PET-MAD, and its r²SCAN+rVV10 relaxations in our DFT code, 6 runs (96 atoms): 222 to 1,393 s each on 8 vCPUs (AMD EPYC).", "r²SCAN+rVV10 relaxations and responses to fields and strains, for 3 phases, in our DFT code (96 atoms): 4,130 s on 16 vCPUs (AMD EPYC).", "the phases relaxed again in r²SCAN, in our DFT code, with steps from PET-MAD (96 atoms): 385 s on 8 vCPUs (AMD EPYC).", "r²SCAN relaxations and responses to fields and strains, for 3 phases, in our DFT code (96 atoms): 2,018 s on 16 vCPUs (AMD EPYC).", "the phases relaxed again in PBEsol, in our DFT code, with steps from PET-MAD (96 atoms): 195 s on 8 vCPUs (AMD EPYC).", "PBEsol relaxations and responses to fields and strains, for 3 phases, in our DFT code (96 atoms): 1,561 s on 16 vCPUs (AMD EPYC).", "the phases relaxed again in LDA, in our DFT code, with steps from PET-MAD (96 atoms): 210 s on 8 vCPUs (AMD EPYC).", "LDA relaxations and responses to fields and strains, for 3 phases, in our DFT code (96 atoms): 1,356 s on 16 vCPUs (AMD EPYC).", "HSE06 relaxations and responses to fields and strains, for 3 phases, in our DFT code (96 atoms): 538 s on one H200."]}